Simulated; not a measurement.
{"formula": "LuAsO4", "space_group": "I4_1/amd", "property": "surface energy and band edges", "of": {"face": "(1 1 0)", "termination": "2 O, with LuAs at 0.90 Å beneath it as cut"}, "method": {"name": "r²SCAN on a slab, with HSE06 for the band edges that are marked so", "program": "dft", "known_error": "In our tests on ten faces, ionisation energies were on average 0.4 eV off in HSE06 and 0.8 in r²SCAN, and up to 1.1 and 1.7 too low (MgO), and seven faces' affinities 0.3 and 0.4 eV off on average, and up to 0.9 and 1.2; the surface energy is untested."}, "notes": ["The band edges are the crystal's own, and leave out the face's states in the gap.", "The cut breaks 13.0 Lu–O (2.25 Å) bonds per nm², for the two new faces together.", "The slab is bare and stoichiometric. A learned potential (PET-OMat) chose its cut and starting positions, from which r²SCAN relaxed it, with its middle held. A reconstruction may have been missed.", "The remaining notes are on the crystal's structure and ground state.", "The gap in r²SCAN is typically 20 to 30% too narrow, by our tests."], "values": {"surface_energy_J_per_m2": 1.04, "ionisation_energy_eV": 8.56, "electron_affinity_eV": 3.85, "ionisation_energy_hse06_eV": 9.42, "electron_affinity_hse06_eV": 3.44, "gap_at_face_eV": 4.21, "filled_surface_states_above_valence_top_eV": 0.51, "tensile_surface_stress_averaged_over_directions_N_per_m": 2.0, "outer_atoms_move_out_from_slab_middle_A": {"O": 0.06}}, "structure": {"origin_choice": 2, "cell": {"a": 6.958, "c": 6.234}, "sites": [["Lu", "4a", 0, 0.75, 0.125], ["As", "4b", 0, 0.25, 0.375], ["O", "16h", 0, 0.067, 0.1976]], "relaxed_in": "r²SCAN", "starting_structure": "a measured one from the Crystallography Open Database", "slab": {"atoms": 60, "thickness_A": 24.6, "surface_cell": {"a": 5.82, "b": 5.82, "gamma": 115.3}}}, "ground_state": {"method": "r²SCAN", "program": "dft", "energy_above_hull_meV_per_atom": 0, "magnetic_order": "none"}, "run_times": {"this_property": ["The learned potential PET-OMat, first guess at the structure, which DFT may not use (12 atoms): 10 s on 4 vCPUs (Intel Xeon).", "The learned potential PET-OMat, screening and relaxations of candidate slabs, 3 runs (at most 128 atoms): from 76 s (1 face) to 7.0 min (13 faces) on 16 vCPUs, summing to 9.6 min.", "r²SCAN relaxation in a fixed cell (36 atoms, 9 k-points, cell with vacuum, 6 steps): 33 s on 4 vCPUs (AMD EPYC 9R45).", "r²SCAN single point, 2 runs: 7 s (12 atoms, 84 k-points) and 30 s (36 atoms, 12 k-points, cell with vacuum) on 4 vCPUs.", "r²SCAN relaxation in a fixed cell, 5 runs (9 k-points, cell with vacuum): from 14 s (36 atoms, 5 steps) to 21 s (60 atoms, 5 steps) on 16 vCPUs (AMD EPYC), summing to 88 s.", "r²SCAN single point, 5 runs (cell with vacuum): from 13 s (36 atoms, 16 k-points) to 29 s (60 atoms, 16 k-points) on 16 vCPUs (AMD EPYC), summing to 1.7 min.", "r²SCAN single point, 5 runs: from 11 s (12 atoms, 80 k-points) to 30 s (36 atoms, 9 k-points, cell with vacuum) on 4 vCPUs (AMD EPYC), summing to 1.7 min.", "r²SCAN single point with band energies, 3 runs (60 atoms, cell with vacuum): from 43 s (12 k-points, bands at 16 k-points) to 64 s (16 k-points, bands at 38 k-points) on 16 vCPUs (AMD EPYC), summing to 2.5 min.", "r²SCAN single point with band energies, 2 runs (12 atoms, bands at 1 k-point): 7 s (32 k-points) and 7 s (45 k-points) on 4 vCPUs (AMD EPYC).", "HSE06 single point with band energies (12 atoms, 32 k-points, bands at 2 k-points): 11 s on 16 vCPUs (AMD EPYC).", "HSE06 single point, 3 runs (36 atoms, cell with vacuum): from 26 s (4 k-points) to 57 s (9 k-points) on 16 vCPUs (AMD EPYC), summing to 2.2 min.", "Together these used 4.9 vCPU-hours.", "These runs were for 3 cuts of its faces together."]}}